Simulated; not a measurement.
{"formula": "La6Ge2PSe3", "space_group": "C2/m", "property": "electric field gradients and quadrupole couplings", "method": {"name": "r²SCAN+rVV10", "program": "dft", "known_error": "In our tests on 74 crystals, 83 quadrupole couplings of various elements lay typically 10% from the measured ones, and within 25% four times in five, though small ones can be far off."}, "notes": ["The gradients are for atoms at rest. Vzz is the tensor's principal value of largest size. A coupling is the size of eQVzz/h, for the isotope's tabulated quadrupole moment Q (Stone, IAEA, INDC(NDS)-0833, 2021). A site's number counts its element's sites in the structure's order."], "caution": "Some of these results are doubtful; see the notes after them.", "values": {"sites": {"La1": {"Vzz_1e21_V_per_m2": 2.96, "asymmetry": 0.38, "Vzz_axis": "along its bonds to P and Se", "isotope": "139La", "quadrupole_coupling_size_MHz": 14.7, "highest_NQR_line_MHz": 3.11}, "La2": {"Vzz_1e21_V_per_m2": 0.87, "asymmetry": 0.28, "Vzz_axis": "at 60° to its shortest bond (to Ge)", "isotope": "139La", "quadrupole_coupling_size_MHz": 4.34, "highest_NQR_line_MHz": 0.922}, "La3": {"Vzz_1e21_V_per_m2": -2.96, "asymmetry": 0.18, "Vzz_axis": "along its bonds to Ge and Se", "isotope": "139La", "quadrupole_coupling_size_MHz": 14.8, "highest_NQR_line_MHz": 3.15}, "Ge": {"Vzz_1e21_V_per_m2": 0.9, "asymmetry": 0.39, "isotope": "73Ge", "quadrupole_coupling_size_MHz": 4.27, "highest_NQR_line_MHz": 0.703}, "P": {"Vzz_1e21_V_per_m2": 0.69, "asymmetry": 0.74}, "Se1": {"Vzz_1e21_V_per_m2": -2.21, "asymmetry": 0.22}, "Se2": {"Vzz_1e21_V_per_m2": -1.81, "asymmetry": 0.05}}}, "structure": {"cell": {"a": 18.982, "b": 4.349, "c": 8.705, "beta": 103.41}, "sites": [["La", "4i", 0.1633, 0, 0.0882], ["La", "4i", 0.1687, 0, 0.5776], ["La", "4i", 0.4973, 0, 0.7589], ["Ge", "4i", 0.3346, 0, 0.6694], ["P", "2a", 0, 0, 0], ["Se", "2c", 0, 0, 0.5], ["Se", "4i", 0.3338, 0, 0.1663]], "relaxed_in": "r²SCAN+rVV10", "starting_structure": "a calculated one from the Alexandria database"}, "ground_state": {"method": "r²SCAN+rVV10", "program": "dft", "energy_above_hull_meV_per_atom": 0, "magnetic_order": "none"}, "notes_on_the_results": {"notes": ["At Ge, P, Se1 and Se2, a coarser mesh of k-points may change the gradient by up to a quarter, or by 0.04 × 10²¹ V/m² where it is small."]}, "run_times": {"this_property": ["r²SCAN+rVV10 single point with electric field gradients, 2 runs (12 atoms): 20 s (288 k-points) and 25 s (600 k-points) on 16 vCPUs (AMD EPYC)."]}}